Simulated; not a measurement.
{"formula": "ZrMo2O8", "space_group": "C2/m", "property": "point defect", "of": {"defect": "Al on Zr's site"}, "method": {"name": "HSE06 supercell at one k-point, with the atoms relaxed from where r²SCAN+rVV10 left them after a search in PBEsol, and corrected for its size, with r²SCAN+rVV10's changes of energy in a larger supercell of 132 atoms", "program": "VASP 6.6.1, with our DFT code for the band gap and the permittivities, and pydefect 0.10.1 for the correction", "known_error": "Only two deep acceptors' levels were checked, which were 0.06 and 0.13 eV deeper than measured; it binds localised holes less deeply than our study in r²SCAN, by up to 2 eV in the widest gaps; those tests had no larger supercell and no relaxation in the hybrid."}, "notes": ["Charges from +3 to −1 were calculated, in a supercell of 66 atoms whose images lie 9.7 Å apart. There, at one mean-value k-point, away from Γ, VASP relaxed 33 defect structures with PBEsol, and then, with r²SCAN+rVV10, the best at each charge that the defect held. A relaxation stops, often at its first step in the second functional, once it is predicted to gain under 4 meV more in the first or 8 meV in the second, and that gain is counted. One that runs out of steps may have up to 50 meV left. The size correction (after Kumagai and Oba) uses a static permittivity of 10 to 24 by axis.", "This Al has no valence electron left to give once the defect's charge is −1, so at +3 the further holes are on the host's atoms, some of which may have formed a new bond. Only the nearest neighbours are listed, so longer bonds may be left out.", "In such a compound of Mo, HSE06's gap may be too wide as well as too narrow, and the levels' depths err with it.", "The remaining notes are on the crystal's structure and ground state.", "In a wide-gap oxide of Ti, V, Nb, Ta, Mo or W, the gap in r²SCAN+rVV10 is typically 0 to 15% below the measured edge of absorption, by our tests."], "caution": "Some of these results are doubtful; see the notes after them.", "structure": {"cell": {"a": 9.713, "b": 6.024, "c": 5.383, "beta": 94.35}, "sites": [["Zr", "2a", 0, 0, 0], ["Mo", "4i", 0.3452, 0, 0.3172], ["O", "4i", 0.1612, 0, 0.284], ["O", "4i", 0.3882, 0, 0.6325], ["O", "8j", 0.107, 0.2446, 0.8243]], "relaxed_in": "r²SCAN+rVV10", "starting_structure": "a calculated one from the Materials Project"}, "values": {"host_band_gap_eV": 4.43, "stable_charges": [3, 2, -1], "transition_levels": [{"charges": "+3/+2", "above_valence_band_eV": 1.12, "below_conduction_band_eV": 3.31}, {"charges": "+2/-1", "above_valence_band_eV": 1.26, "below_conduction_band_eV": 3.17}]}, "ground_state": {"method": "r²SCAN+rVV10", "program": "our DFT code", "energy_above_hull_meV_per_atom": 26, "magnetic_order": "none"}, "notes_on_the_results": {"notes": ["VASP then relaxed the perfect cell and six of the defect's structures in HSE06, on the same lattice but without dispersion forces. The perfect cell's atoms moved by up to 0.05 Å, which gained 0.39 eV, and the defect's structures were given the same moves beforehand. The valence-band top is the perfect cell's highest level, moved by r²SCAN's step from its k-point to the true top. The gap of 4.43 eV is HSE06's by our DFT code on r²SCAN's structure, plus the 0.14 eV by which relaxing widened it at the cell's k-point.", "With r²SCAN+rVV10, VASP also relaxed the states that are stable or nearly so in a larger supercell, of 132 atoms whose images lie 12.3 Å apart, and corrected them likewise. That changed their energies by +0.23 eV at +3, +0.15 eV at +2, +0.01 eV at +1, −0.07 eV at 0 and −0.09 eV at −1. HSE06 wasn't run in that cell, and its energies at those charges are given the same changes.", "As the Fermi level rises through the gap, the defect's charge goes from +3 to +2, then −1. (+3/+2) lies 1.12 eV above the valence-band top and 3.31 eV below the conduction-band bottom. (+2/−1) lies 1.26 eV above the valence-band top and 3.17 eV below the conduction-band bottom. It takes more than one electron at once (negative U), and there the charge +1 lies 0.30 eV higher and 0 lies 0.25 eV higher.", "Counting from the valence-band top, the study from r²SCAN+rVV10's energies, in HSE06's gap of 4.29 eV on r²SCAN's structure, has (+3/0) unsettled at 1.00 eV; (0/−1) at 1.01 eV. That study's energy at a charge of 0 isn't plain r²SCAN's, whose self-interaction tends to spread a carrier. The trapped hole's energy is taken from its orbital, as calculated in the same structure without that carrier.", "At a charge of −1, it has 6 O at 1.89 to 1.93 Å, where Zr had 6 O at 2.07 Å. At a charge of +2, with one unpaired electron and 90% of the atoms' spin on two O, it has 5 O at 1.78 to 1.97 Å, where Zr had 6 O at 2.07 Å (of which 1 O is now 2.47 Å away), and lies 0.5 Å off the site, and one O atom has moved 1.9 Å off its site. At a charge of +3, it has 5 O at 1.76 to 1.96 Å, where Zr had 6 O at 2.07 Å (of which 1 O is now 2.52 Å away), and lies 0.6 Å off the site, and one O atom has moved 2.3 Å off its site.", "At a charge of +1 it can rearrange, but the best such structure that was found misses being stable by 0.30 eV where it comes nearest: it has 6 O at 1.81 to 1.97 Å, where Zr had 6 O at 2.07 Å, and lies 0.3 Å off the site, and 2 O atoms have moved 0.9 to 1.0 Å off their sites.", "The defect's own relaxation in HSE06 gained 0.21 eV at +3, 0.33 eV at +2, 0.08 eV at +1, 0.34 eV at 0 and 0.02 eV at −1. With self-interaction taken out, the study in r²SCAN traps a hole 1.01 eV from the valence-band top, at a charge of 0. Methods can differ by half an eV or more on such a carrier, even on one structure.", "The following capture's numbers are only for information, and aren't settled, since one of its two states isn't counted as stable. At a charge of 0 the defect can capture an electron from the conduction-band bottom, which frees 3.42 eV. The atoms then move, by 4.4 amu^½ Å in mass-weighted distance, and give 1.66 eV to phonons, so the emission peaks at 1.76 eV. Of that relaxation, 0.31 eV is the correction for the cell's size, mostly for the ions' polarisation beyond it. The motion and its forces are only those within the cell. By the forces that set off that motion, the phonons' mean energy is 63 meV, and so the Huang–Rhys factor is 26. That makes the band 0.76 eV wide at half its height in the cold, and 0.83 eV at 300 K. The two states' parabolas cross 0.47 eV up, which is the classical barrier to capture without light. Any error in HSE06's gap passes into these energies. This capture is at the level (0/−1), 1.01 eV above the valence-band top and 3.42 eV below the conduction-band bottom. That isn't among the levels above, since the state at a charge of 0 misses being stable by 0.25 eV where it comes nearest. In that state, with one unpaired electron and 72% of the atoms' spin on one O, it has 6 O at 1.85 to 2.02 Å, where Zr had 6 O at 2.07 Å.", "At a charge of +3 at least one starting structure didn't settle, or rearranged the whole cell, and is left out.", "The remaining notes are on the crystal's structure and ground state.", "The crystal's relaxation moved far from the starting structure.", "The crystal lies 26 meV per atom above another structure of this formula, a measured one (COD 1540280) in space group C2/c."]}, "run_times": {"this_property": ["Our DFT code, r²SCAN single point, 2 runs (11 atoms): 8 s (72 k-points) and 14 s (240 k-points) on 4 vCPUs (AMD EPYC).", "Our DFT code, r²SCAN single point with band energies (11 atoms, 72 k-points, bands at 123 k-points): 7 s on 16 vCPUs (AMD EPYC).", "Our DFT code, r²SCAN single point with band energies, 2 runs (11 atoms): 8 s (135 k-points, bands at 4 k-points) and 9 s (72 k-points, bands at 19 k-points) on 4 vCPUs (AMD EPYC).", "Our DFT code, HSE06 single point with band energies (11 atoms, 36 k-points, bands at 5 k-points): 49 s on 16 vCPUs (AMD EPYC).", "Our DFT code, r²SCAN DFPT Γ-point phonons, permittivity and Born charges with their ground state (11 atoms, 72 k-points, further k-points of its own for the field's response): 19 s on 16 vCPUs (AMD EPYC).", "pydefect, finite-size charge corrections, 50 runs: 2 to 4 s each on 4 vCPUs, summing to 2.0 min.", "Its runs, timed or not, include those on the perfect crystal, and the semilocal search for the defect's structures."]}}